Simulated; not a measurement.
{"molecule": "SiCl3(NHMe)", "what": "The cross section and rate for the ionisation of trichloro(methylamino)silane by electrons, with its polarisability, in the gas", "formula": "CH4Cl3NSi", "ligands": {"NHMe": "methylamido"}, "about": "Each species is calculated as one molecule in vacuum, in its lowest form found. Molecules are chosen to fill series, and some have never been made.", "series": ["The ions of MCl3(NHMe), in the gas", "The ions of Si(NHMe)X3, in the gas", "The ions of SiCl3X, in the gas", "The ions of SiClₙ(NHMe), in the gas"], "method": {"structure": "The lowest form found of the neutral, a singlet, from starts that the learned potential OrbMol-v2 proposed. It was relaxed in ωB97X-D3(BJ), in PySCF.", "cross_section": "The binary-encounter-Bethe (BEB) model of Kim and Rudd (Phys. Rev. A 50, 3954), a formula with no fitted constant, on the binding and kinetic energies of Hartree–Fock orbitals from PySCF 2.15.1. Those are in def2-TZVP. The level with the largest share (98%) of the orbital that ωB97X-D3(BJ)'s ion lacks is moved to ωB97M-V's vertical ionisation energy, as is any that lies above that, and the others keep Hartree–Fock's energies, which are often too deep. The rates depend strongly on those levels, so they're rougher than the peak. It's the total over all the ions that a collision gives, but leaves out excitation followed by autoionisation. Orbitals of like energies are listed together. Atoms beyond Ne have that basis uncontracted, and SBKJC core potentials, after Huo and Kim (Chem. Phys. Lett. 319, 576). Ionisation from those cores is left out.", "on_G₀W₀'s_levels": "The same sum, on ωB97X-D3(BJ)'s orbitals in that basis, with their binding energies from PySCF's G₀W₀ (density-fitted, by analytic continuation), and with no level moved. Each estimates a band of the photoelectron spectrum, without spin–orbit coupling, though beyond about 20 eV a real band often breaks up into satellites. Levels that DFT puts deeper than 40 eV only keep DFT's energies, and are marked so. A level's make-up is Löwdin's, in the free atoms' orbitals.", "dipole_and_polarisability": "ωB97M-V without its VV10 term, in PySCF, with all electrons in x2c-TZVPPall and diffuse functions. The polarisability is the electronic part alone, from the dipole in small static fields."}, "checks_against_measurements": ["On 13 measured peak cross sections of main-group molecules (etchants, CO2 and halides of Si, Ga, Ge and Sn), BEB on Hartree–Fock's levels is off by a mean of 1.54 Å² (20.6%), and it misses the limits that were set beforehand (20% in values, 50% in their differences, and 85% of those with the right sign). Its mean signed error is -9.8%, and its largest is 3.71 Å². Its differences between related molecules are 38% off, and 10 of the 11 that are clearly not zero have the right sign. On those 13, BEB on G₀W₀'s levels is off by 22.7%, and misses the limits too. On 7 more (alcohols, oxides of nitrogen and C2H2), which are too few to judge, the two are off by 12.5% and 20.6%, or 16.1% and 19.5% with a rough value for SiMe4.", "The rates, and the cross sections away from the peak, aren't checked.", "On 240 measured photoelectron bands up to 20 eV, of 50 small closed-shell molecules with no metal (matched in order), G₀W₀ is off by a mean of 0.24 eV (1.6%) and at most 1.0 eV, which passes the limit of 3% that was set beforehand. On 58 measured first bands of closed shells, many with heavy atoms, G₀W₀ is off by a mean of 0.15 eV (1.3%) and at most 0.5 eV, which passes the limit of 3% that was set beforehand. Radicals' aren't checked.", "On 16 measured polarisabilities (of hydrides, halides, three metallocenes and OsO4), ωB97M-V is off by a mean of 0.31 Å³ (3.6%), which passes the limit of 6% that was set beforehand, as do its trends. It had no case like this one, so this counts as unchecked."], "vertical_ionisation_energy_eV": {"ωB97M-V": 9.81, "PBE0-D3(BJ)": 9.61, "r²SCAN-D4": 9.43, "B2GP-PLYP-D3(BJ)": 9.81, "CCSD(T)": 9.91}, "Hartree–Fock_orbitals_[binding_eV,kinetic_eV,electrons]": [[11.1, 40.1, 2, "moved to the ionisation energy"], [12.4, 25.0, 2], [12.8, 24.7, 4], [13.4, 26.1, 2], [13.5, 23.3, 4], [14.8, 29.4, 2], [15.4, 23.2, 4], [16.6, 30.7, 2], [16.8, 26.9, 2], [18.0, 28.6, 2], [19.9, 26.2, 2], [25.2, 37.4, 2], [29.9, 14.9, 4], [30.9, 17.0, 2], [32.8, 42.9, 2], [306.7, 436.0, 2], [423.5, 601.8, 2]], "BEB_cross_section_Å²": {"10 eV": 0.0214, "12 eV": 0.268, "15 eV": 1.56, "20 eV": 5.26, "30 eV": 10.7, "50 eV": 15.3, "70 eV": 16.2, "100 eV": 15.8, "200 eV": 12.4, "500 eV": 7.17, "1000 eV": 4.32}, "its_peak": {"eV": 74, "Å²": 16.2}, "BEB_rate_coefficient_for_Maxwellian_electrons_m³_per_s": {"kT = 2 eV": {"value": 2.4e-16, "with_the_methods'_highest_and_lowest_ionisation_energies": [2.4e-16, 2.8e-16]}, "kT = 3 eV": {"value": 2.4e-15, "with_the_methods'_highest_and_lowest_ionisation_energies": [2.4e-15, 2.6e-15]}, "kT = 5 eV": {"value": 1.8e-14, "with_the_methods'_highest_and_lowest_ionisation_energies": [1.8e-14, 1.9e-14]}, "kT = 10 eV": {"value": 1e-13, "with_the_methods'_highest_and_lowest_ionisation_energies": [1e-13, 1.1e-13]}}, "on_G₀W₀'s_levels": {"G₀W₀_levels_[binding_eV,kinetic_eV,electrons,make-up]": [[10.1, 41.1, 2, "70% N 2p"], [11.7, 25.3, 2, "100% Cl 3p"], [12.1, 24.9, 4, "96% Cl 3p"], [12.6, 27.1, 2, "80% Cl 3p"], [12.8, 23.5, 4, "96% Cl 3p"], [14.0, 29.5, 2, "35% C 2p, 31% H 1s"], [14.5, 23.5, 4, "70% Cl 3p"], [15.6, 28.8, 4, "32% C 2p, 23% N 2p"], [16.8, 29.4, 2, "25% N 2p, 24% Cl 3p"], [18.4, 25.5, 2, "36% N 2p, 21% Cl 3p"], [22.6, 38.4, 2, "33% C 2s, 32% H 1s"], [25.3, 15.0, 4, "85% Cl 3s"], [26.3, 19.9, 2, "64% Cl 3s"], [28.2, 40.5, 2, "43% N 2s"], [280.6, 435.5, 2, "99% C 1s", "DFT's"], [392.3, 601.3, 2, "100% N 1s", "DFT's"]], "BEB_cross_section_Å²": {"12 eV": 0.24, "15 eV": 2.12, "20 eV": 6.4, "30 eV": 12.4, "50 eV": 17.2, "70 eV": 18.1, "100 eV": 17.4, "200 eV": 13.5, "500 eV": 7.77, "1000 eV": 4.67}, "its_peak": {"eV": 71, "Å²": 18.1}, "BEB_rate_coefficient_for_Maxwellian_electrons_m³_per_s": {"kT = 2 eV": 3e-16, "kT = 3 eV": 2.9e-15, "kT = 5 eV": 2.2e-14, "kT = 10 eV": 1.2e-13}, "agreement": "Its first level, at 10.12 eV, is 3% above ωB97M-V's vertical ionisation energy. Its peak is 11% above that on Hartree–Fock's levels, and its rate at kT = 3 eV is 23% above theirs."}, "in_ωB97M-V": {"dipole_moment_D": 2.53, "mean_polarisability_Å³": 12.6}, "atoms_in_ωB97X-D3(BJ)_Å": "Si 0.000 0.000 0.000; Cl -1.587 -0.939 0.872; Cl -0.332 2.001 0.047; Cl 1.614 -0.479 1.139; C 0.548 -1.804 -2.034; N 0.256 -0.443 -1.600; H 1.049 -2.341 -1.226; H 1.225 -1.793 -2.890; H -0.357 -2.359 -2.301; H -0.080 0.175 -2.321", "run_times": ["ωB97X-D3(BJ) relaxations of a neutral species, with its vibrations, and its single points in four functionals and with spin–orbit coupling, and its ions at that structure, its Hartree–Fock orbitals and its dipole in small fields, in PySCF (10 atoms): 493 s on 8 vCPUs (AMD EPYC).", "ωB97X-D3(BJ) single points of a neutral and its cation, with the neutral's Hartree–Fock orbitals and G0W0 levels, in PySCF (10 atoms): 122 s on 4 vCPUs (AMD EPYC)."]}